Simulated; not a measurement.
{"formula": "Sr2Sc2O5", "space_group": "C2/m", "property": "Raman spectrum", "method": {"name": "harmonic modes at Γ, from force constants, Born charges and Raman tensors by perturbation theory in r²SCAN, with Placzek's formula for a powder's areas at 532 nm and 300 K, off resonance", "program": "Our DFT code, with our own scripts for the modes, their symmetries and their areas", "known_error": "In our tests on 40 insulators, half of 110 measured Raman lines were met within 1.4%, and nine in ten within 7%; the line of largest area was the one that is measured strongest in 8 of 10 crystals (whose spectra we took from memory), and no efficiency was set against a measured one."}, "notes": ["Strongest means of largest area. Widths aren't calculated, and a narrow line may stand taller.", "Only a few kinds of bond are examined in naming a mode's motion, so it may also stretch others.", "Wavevectors q are in the reciprocal axes of the conventional cell.", "The remaining notes are on the crystal's structure and ground state.", "The gap in r²SCAN is typically 20 to 30% too narrow, by our tests."], "caution": "Some of these results are doubtful; see the notes after them.", "structure": {"cell": {"a": 11.486, "b": 4.15, "c": 6.101, "beta": 114.1}, "sites": [["Sr", "4i", 0.3861, 0, 0.6888], ["Sc", "4i", 0.1429, 0, 0.8654], ["O", "2a", 0, 0, 0], ["O", "4i", 0.1483, 0, 0.5502], ["O", "4i", 0.3387, 0, 0.0712]], "relaxed_in": "r²SCAN", "starting_structure": "a calculated one from the Alexandria database"}, "values": {"lines_allowed_by_symmetry": 12, "strongest_line_cm-1": 605, "strongest_line_percent_of_area": 25, "strongest_line_efficiency_1e-9_per_cm_per_sr": 98, "total_efficiency_1e-9_per_cm_per_sr": 390, "lines": [{"frequency_cm-1": 123, "symmetry": "Bg", "area_percent_of_strongest": 9, "kinetic_energy_and_motion": "Sr 94%"}, {"frequency_cm-1": 125, "symmetry": "Ag", "area_percent_of_strongest": 9, "kinetic_energy_and_motion": "Sr 86%"}, {"frequency_cm-1": 159, "symmetry": "Ag", "area_percent_of_strongest": 19, "kinetic_energy_and_motion": "Sr 93%"}, {"frequency_cm-1": 242, "symmetry": "Ag", "area_percent_of_strongest": 33, "kinetic_energy_and_motion": "O 63%, Sc 30%"}, {"frequency_cm-1": 258, "symmetry": "Ag", "area_percent_of_strongest": 19, "kinetic_energy_and_motion": "O 64%, Sc 29%"}, {"frequency_cm-1": 264, "symmetry": "Bg", "area_percent_of_strongest": 1, "kinetic_energy_and_motion": "Sc 81%, O 17%"}, {"frequency_cm-1": 325, "symmetry": "Bg", "area_percent_of_strongest": 97, "kinetic_energy_and_motion": "O 81%, Sc 15%"}, {"frequency_cm-1": 338, "symmetry": "Ag", "area_percent_of_strongest": 15, "kinetic_energy_and_motion": "O 60%, Sc 35%"}, {"frequency_cm-1": 383, "symmetry": "Ag", "area_percent_of_strongest": 39, "kinetic_energy_and_motion": "Sc 65%, O 33%"}, {"frequency_cm-1": 452, "symmetry": "Ag", "area_percent_of_strongest": 36, "kinetic_energy_and_motion": "O 96%; stretches Sc–O"}, {"frequency_cm-1": 522, "symmetry": "Bg", "area_percent_of_strongest": 22, "kinetic_energy_and_motion": "O 97%; stretches Sc–O"}, {"frequency_cm-1": 605, "symmetry": "Ag", "area_percent_of_strongest": 100, "kinetic_energy_and_motion": "O 79%, Sc 21%; stretches Sc–O"}], "optical_modes_by_where_symmetry_allows_them": {"Raman": "8Ag + 4Bg", "infrared": "4Au + 8Bu"}, "mean_electronic_permittivity": 3.73}, "ground_state": {"method": "r²SCAN", "program": "our DFT code", "energy_above_hull_meV_per_atom": 92, "magnetic_order": "none"}, "repeats": [{"of": "the Raman spectrum", "report": ["The force constants were calculated again, by displacements in VASP with r²SCAN, on the first calculation's structure, with no atom relaxed again. The highest mode lies at 609 cm⁻¹. The line at 605 cm⁻¹ moves to 603. Both programs then gave strengths in PBEsol, VASP from the permittivity with the atoms moved along a mode, and VASP's is 1.00 times our DFT code's for the line at 603 cm⁻¹ and 1.00 times our DFT code's for the line at 325 cm⁻¹. With the new frequencies, the strongest line is then at 603 cm⁻¹, and has an efficiency of 98.2 × 10⁻⁹ per cm and steradian. VASP repeated the strengths of 2 lines alone, and any other line keeps the first calculation's, at its new frequency. Each line's motion is the first calculation's, so a different mixing of the modes of one symmetry would go unseen. A repeated strength is our DFT code's in r²SCAN, scaled by the two programs' ratio in PBEsol, so an error that our DFT code makes only in r²SCAN would go unseen.", "A value that rests on strengths which weren't repeated (here the scattering efficiency of all the Raman lines above 50 cm⁻¹, longitudinal ones aside; the share of the strongest Raman line in the spectrum's area) isn't checked by this."], "run_times": {"this_calculation": ["Our DFT code, PBEsol DFPT Raman tensors and χ⁽²⁾ with their ground state (9 atoms, 48 k-points, 144-point k-mesh for the density and further k-points of its own for the field's response): 30 s on 16 vCPUs (AMD EPYC)."]}}], "notes_on_the_results": {"notes": ["The line at 325 cm⁻¹ is 97% as strong as the strongest, so a small error could make them change places.", "In the vibration at 605 cm⁻¹, with the largest move of an atom taken as 0.1 Å, the first-order changes of length include −0.02 to +0.13 Å for Sc–O (1.95 to 2.11 Å long, and changing most at 1.95) and −0.05 to 0.00 Å for Sr–O (2.47 to 2.89 Å long, and changing most at 2.47).", "For the three strongest lines, the sites with at least 15% of the kinetic energy are: O2 (77%) and Sc (21%) in the Ag line at 605 cm⁻¹; O2 (81%) and Sc (15%) in the Bg line at 325 cm⁻¹; Sc (65%) and O2 (33%) in the Ag line at 383 cm⁻¹. An element's sites are numbered in the structure's order.", "Its harmonic spectrum, by frozen waves, has a mode of 33i cm⁻¹ at q = (0, 0, 1/2), so the crystal may distort at 0 K, and all of this is for the undistorted structure."]}, "run_times": {"this_property": ["Our DFT code, r²SCAN DFPT Γ-point phonons, permittivity and Born charges with their ground state (9 atoms, 72 k-points, further k-points of its own for the field's response): 18 s on 16 vCPUs (AMD EPYC).", "Our DFT code, r²SCAN DFPT Raman tensors and χ⁽²⁾ with their ground state (9 atoms, 48 k-points, 100-point k-mesh for the density and further k-points of its own for the field's response): 58 s on 16 vCPUs (Intel Xeon).", "Together these used 20 vCPU-minutes."]}}